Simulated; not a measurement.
{"formula": "YSc2AgC", "space_group": "P4/mmm", "property": "Bader charges", "method": {"name": "r²SCAN, with Bader's analysis of the density", "program": "our DFT code", "known_error": "In our tests on over 100 crystals, our DFT code's and VASP's mean charges of an element differed by 0.01 e in the median, and by about 0.3 e at most, in perchlorates, where our DFT code's match a calculation with all the electrons."}, "notes": ["A Bader charge is not an oxidation state: in a salt it's usually smaller, and in an alloy it also counts how the atoms share the space.", "Our own script averages the atoms' charges, and gives any maximum of the density on a bond between two like atoms of a non-metal or metalloid to those atoms.", "Electrons between the atoms, as in an electride, count as an atom's unless the density has a maximum there."], "structure": {"cell": {"a": 4.474, "c": 5.001}, "sites": [["Y", "1a", 0, 0, 0], ["Sc", "2e", 0, 0.5, 0.5], ["Ag", "1c", 0.5, 0.5, 0], ["C", "1b", 0, 0, 0.5]], "relaxed_in": "r²SCAN", "starting_structure": "a calculated one from the Alexandria database"}, "values": {"mean_charges_e": {"Y": 1.64, "Sc": 1.53, "Ag": -2.3, "C": -2.39}, "mean_basin_volumes_Å3": {"Y": 16.5, "Sc": 12.7, "Ag": 39.5, "C": 18.8}}, "ground_state": {"method": "r²SCAN", "program": "our DFT code", "energy_above_hull_meV_per_atom": 57, "magnetic_order": "none"}, "run_times": {"this_property": ["Our DFT code, r²SCAN single point with Bader charges (5 atoms, 864 k-points): 12 s on 4 vCPUs (AMD EPYC)."]}}